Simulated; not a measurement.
{"formula": "KTl2Sn2Br7", "space_group": "Imm2", "property": "effective masses", "method": {"name": "r²SCAN+rVV10 without spin–orbit coupling or phonons, as the bare bands' conductivity masses, averaged over each edge's carriers at 300 K", "program": "The DFT code and BoltzTraP2 26.3.1", "known_error": "Without spin–orbit coupling, masses in compounds of Tl, Pb, Bi, Po or At can be far off, and in our tests on two lead chalcogenides were about four times the measured ones or more."}, "notes": ["A carrier's mass is the harmonic mean over directions.", "The distance to the next band is the least at one k-point, among the states within 0.1 eV of the edge.", "Spin–orbit coupling on its heavy atoms can change the masses markedly.", "Values are capped at 50 mₑ. A heavier mass is only rough, and the interpolation's noise can make it far too light.", "Coordinates of k are in the reciprocal axes of the conventional cell.", "The remaining notes are on the crystal's structure and ground state.", "Without spin–orbit coupling, the gap in r²SCAN+rVV10 of a halide of Tl or Pb is typically about 10% too narrow.", "With spin–orbit coupling a gap in r²SCAN+rVV10 is usually too narrow, so it needn't be nearer the real one than the gap without."], "structure": {"cell": {"a": 5.756, "b": 24.38, "c": 6.418}, "sites": [["K", "2a", 0, 0, 0], ["Tl", "4d", 0, 0.2906, 0.512], ["Sn", "4d", 0, 0.387, 0.909], ["Br", "2b", 0, 0.5, 0.7916], ["Br", "4d", 0, 0.1135, 0.3517], ["Br", "4d", 0, 0.2662, 1.034], ["Br", "4d", 0, 0.4163, 0.3101]], "relaxed_in": "r²SCAN+rVV10", "starting_structure": "a calculated one from the Alexandria database"}, "values": {"electron_mass_mₑ": 0.77, "electron_masses_by_direction_mₑ": {"along c": 0.34, "along a": 1.2, "along b": 11}, "electron_density_of_states_mass_mₑ": 2.3, "effective_density_of_conduction_states_at_300_K_per_cm3": 8.6e+19, "conduction_bottom_at": "zone-boundary point k = (0.5, 0.5, 0.5)", "distance_to_the_next_conduction_band_eV": 0.0, "hole_mass_mₑ": 0.39, "hole_masses_by_direction_mₑ": {"along a": 0.13, "along c": "over 50", "along b": "over 50"}, "hole_density_of_states_mass_mₑ": 3.5, "effective_density_of_valence_states_at_300_K_per_cm3": 1.6e+20, "valence_top_at": "zone-boundary point k = (0.5, 0.5, 0.5)", "distance_to_the_next_valence_band_eV": 0.21}, "ground_state": {"method": "r²SCAN+rVV10", "program": "dft", "energy_above_hull_meV_per_atom": 81, "magnetic_order": "none"}, "notes_on_the_results": {"notes": ["Holes, whose edge lies at the zone-boundary point k = (0.5, 0.5, 0.5): 0.13 mₑ along a, 110 along c and 200 along b, with a harmonic mean of 0.39. Their density-of-states mass, with all bands and valleys, is 3.47 mₑ. At the edge's own wavevector, the next band lies 0.21 eV lower. Among the states within 0.1 eV of the edge, that vertical distance is no smaller."]}, "run_times": {"this_property": ["r²SCAN+rVV10 single point with band energies, 6 runs (12 atoms, 25 k-points): from 10 s (bands at 32 k-points) to 44 s (bands at 320 k-points) on 16 vCPUs (Intel Xeon), summing to 3.3 min.", "r²SCAN+rVV10 single point with band energies (12 atoms, 25 k-points, bands at 1 k-point): 10 s on 4 vCPUs (Intel Xeon).", "BoltzTraP2, band interpolation and Boltzmann transport (12 atoms, 6 bands, 672 irreducible k-points): 13 s on 4 vCPUs (Intel Xeon).", "Together these used 54 vCPU-minutes."]}}